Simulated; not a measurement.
{"material": "amorphous Sn₆₂Ge₁₆In₁₁Zn₁₁ oxide", "family": "amorphous oxide semiconductors", "design": {"base": "Sn", "second": "In", "second_percent": 11, "third": "Zn", "third_percent": 11, "fourth": "Ge", "fourth_percent": 16}, "nominal_atomic_percent": {"Ge": 5.64, "In": 3.88, "O": 64.73, "Sn": 21.87, "Zn": 3.88}, "method": "One cell of this glass, which learned potentials quenched from the melt and DFT then relaxed. One cell's values scatter about the glass's. Springs kept the hot anions from pairing. So fast a quench leaves more disorder than a real glass has, and the composition may really crystallise or unmix. VASP then calculated the cells in r²SCAN+rVV10 at one k-point, without spin. A cell counts as relaxed if no force is over 0.15 eV/Å. A learned potential proposes how the ions follow a strain or a field, and directions in which it slides are pinned. That can leave one cell's modulus a fifth too high. The moduli are Voigt's averages, an upper bound. Neighbours are counted within 1.32 times the cation's usual distance to its three nearest anions, and their means are over the cations. The mean bond length averages each kind of bond's median. The formation energy is from the elements' crystals and molecules, whose runs had their own cutoff and k-meshes, with no correction. The electrons' responses are plain r²SCAN's. ε∞ is from our DFT code, by perturbation theory on a 3×3×3 mesh, with the cells as VASP had relaxed them. The ions' part of κ is VASP's, with Born charges from a finite field at one k-point. The spectrum is VASP's, of independent electrons on a 3×3×3 mesh, with the empty bands raised by HSE06's shift. Tauc's line is fitted where α is 30,000 to 200,000 per cm, and no gap is given where it ends well below the cells' lowest transitions. The index is at 633 nm, from our DFT code's ε∞, with that spectrum's dispersion.", "check_against_measurements": {"summary": "Against measurements on dense films and bulk glasses of oxides and oxynitrides, this method's mean error, and its root-mean-square error in a change, were: density 1% low and 5% (45 cases); Young's modulus 18% low and 21% (29 cases); index 1% high and 3% (34 cases); dielectric constant κ 3% low and 37% (76 cases); Tauc gap 13% low and 23% (31 cases, and 1 with no value). Over amorphous materials of all sorts, they were 1% high and 2% for 50 bond lengths, and 1% high and 13% for 53 coordination numbers. No formation energy or thermal conductivity was compared. Those cases had ε∞ from VASP's finite field at one k-point, so the index and κ with our DFT code's ε∞ haven't been compared with measurements.", "properties": {"density": {"bar": "met", "least_change_taken_as_resolved": "12%"}, "Young's modulus": {"bar": "missed, with an error in a change of 21% (23% among films), against a bar of 11% and 64% for predicting no change", "least_change_taken_as_resolved": "26%"}, "refractive index": {"bar": "missed, with an error in a change of 4.1% among films, against a bar of 3.5% and 19% for predicting no change", "least_change_taken_as_resolved": "7%"}, "dielectric constant κ": {"bar": "missed, with an error in a change of 37% (45% among films), against a bar of 15% and 90% for predicting no change", "least_change_taken_as_resolved": "57%"}, "mean bond length": {"bar": "missed, with an error in a change of 2.7% among films, against a bar of 2% and 22% for predicting no change", "least_change_taken_as_resolved": "4%"}, "mean coordination number": {"bar": "missed, with an error in a change of 13% (15% among films), against a bar of 10% and 69% for predicting no change", "least_change_taken_as_resolved": "17%"}}}, "atoms_in_the_cell": {"Ge": 6, "In": 4, "O": 66, "Sn": 22, "Zn": 4}, "density_g_per_cm3": 5.98, "youngs_modulus_gpa": 100.647, "mean_coordination": 5.333, "mean_bond_length_angstrom": 2.03, "formation_energy_ev_per_atom": -1.721, "static_dielectric_constant": 12.981, "refractive_index": 2.039, "bulk_modulus_gpa": 91.163, "shear_modulus_gpa": 38.24, "electronic_dielectric_constant": 3.975, "hse06_gap_between_levels_at_gamma_ev": 2.266, "failures": [], "structure_from_the_learned_potential": {"cubic_cell_side_angstrom": 11.049, "positions_angstrom": {"Ge": [[3.875, 7.19, 4.723], [3.056, 5.942, 7.543], [5.07, 7.245, 9.357], [6.308, 5.912, 2.66], [5.697, 9.833, 5.24], [0.256, 6.897, 7.413]], "In": [[3.221, 8.183, 0.891], [4.723, 1.89, 3.262], [6.775, 6.874, 5.658], [0.816, 9.738, 5.911]], "O": [[9.328, 10.288, 2.994], [3.235, 6.104, 1.373], [10.978, 1.575, 1.924], [10.043, 2.141, 5.323], [3.62, 3.247, 1.951], [4.869, 8.247, 5.741], [2.122, 2.467, 8.422], [2.835, 8.076, 3.735], [8.126, 1.748, 7.179], [5.801, 2.644, 7.552], [4.727, 2.859, 10.493], [10.245, 4.609, 3.934], [0.844, 4.018, 1.867], [8.584, 1.118, 0.486], [9.339, 7.857, 1.594], [0.888, 0.455, 7.161], [6.34, 7.446, 8.197], [10.031, 8.07, 4.148], [4.952, 8.561, 10.549], [8.384, 7.844, 6.519], [10.357, 7.727, 8.649], [1.772, 9.484, 1.704], [5.2, 6.154, 4.072], [9.158, 4.827, 1.46], [6.93, 8.776, 4.407], [9.863, 0.439, 9.112], [10.932, 5.431, 10.264], [3.765, 4.417, 7.832], [3.588, 0.114, 10.967], [4.351, 9.547, 1.974], [7.124, 9.919, 1.172], [7.752, 6.031, 3.715], [10.6, 10.028, 0.339], [6.408, 10.396, 6.684], [0.809, 10.083, 3.903], [4.814, 10.852, 4.136], [3.941, 0.628, 8.086], [2.755, 10.549, 5.556], [1.395, 8.021, 6.81], [2.781, 1.056, 2.979], [5.93, 2.843, 4.69], [6.234, 7.294, 1.637], [8.369, 2.377, 3.06], [3.585, 7.336, 8.405], [9.813, 10.362, 6.25], [7.515, 0.295, 4.384], [8.159, 8.969, 9.841], [7.561, 3.478, 9.844], [10.514, 6.033, 6.147], [3.32, 2.6, 5.446], [1.531, 1.647, 10.869], [1.356, 5.59, 8.027], [3.203, 5.927, 5.757], [8.2, 4.019, 5.897], [5.936, 4.498, 1.742], [10.362, 2.994, 10.386], [10.733, 3.229, 7.642], [8.076, 6.505, 10.43], [6.032, 1.184, 1.667], [6.103, 5.182, 6.698], [8.739, 5.285, 8.327], [2.31, 4.386, 10.615], [6.31, 0.433, 9.888], [0.447, 6.838, 2.277], [5.176, 5.72, 10.159], [1.599, 7.513, 10.74]], "Sn": [[7.864, 2.149, 5.091], [0.869, 3.824, 9.265], [10.936, 9.142, 2.339], [4.764, 3.747, 6.219], [8.31, 7.401, 8.513], [8.732, 9.48, 4.864], [5.318, 10.487, 0.468], [2.668, 1.17, 6.665], [7.684, 8.089, 0.566], [10.193, 4.124, 5.91], [4.288, 4.572, 0.476], [9.661, 6.397, 3.034], [9.04, 4.723, 10.444], [7.376, 3.854, 7.828], [10.074, 1.168, 7.232], [3.356, 1.61, 9.752], [1.273, 5.781, 0.757], [1.896, 2.284, 1.698], [7.904, 0.461, 2.291], [10.032, 3.292, 2.414], [10.562, 0.995, 10.96], [2.851, 10.126, 3.403]], "Zn": [[5.928, 0.682, 7.911], [8.145, 10.881, 9.83], [6.56, 2.188, 10.899], [0.128, 8.602, 10.25]]}}, "structure_relaxed_by_dft": {"cubic_cell_side_angstrom": 11.024, "positions_angstrom": {"Ge": [[3.855, 7.154, 4.697], [3.047, 5.928, 7.527], [5.063, 7.243, 9.328], [6.303, 5.88, 2.649], [5.671, 9.809, 5.225], [0.251, 6.881, 7.389]], "In": [[3.226, 8.157, 0.906], [4.709, 1.898, 3.252], [6.753, 6.854, 5.646], [0.81, 9.701, 5.887]], "O": [[9.295, 10.257, 3.0], [3.245, 6.083, 1.381], [10.951, 1.556, 1.933], [10.018, 2.135, 5.309], [3.614, 3.24, 1.935], [4.847, 8.212, 5.721], [2.107, 2.455, 8.391], [2.821, 8.05, 3.703], [8.093, 1.739, 7.169], [5.775, 2.637, 7.526], [4.735, 2.867, 10.451], [10.229, 4.583, 3.927], [0.842, 4.0, 1.857], [8.564, 1.136, 0.496], [9.329, 7.827, 1.587], [0.884, 0.451, 7.127], [6.33, 7.436, 8.158], [10.018, 8.052, 4.148], [4.95, 8.558, 10.525], [8.37, 7.842, 6.49], [10.334, 7.725, 8.626], [1.767, 9.468, 1.688], [5.181, 6.108, 4.052], [9.126, 4.818, 1.459], [6.901, 8.747, 4.379], [9.846, 0.445, 9.094], [10.906, 5.433, 10.242], [3.75, 4.397, 7.831], [3.581, 0.151, 10.966], [4.354, 9.532, 1.983], [7.117, 9.898, 1.173], [7.745, 6.025, 3.71], [10.561, 10.012, 0.342], [6.402, 10.347, 6.676], [0.807, 10.091, 3.889], [4.798, 10.85, 4.131], [3.944, 0.61, 8.071], [2.767, 10.485, 5.552], [1.409, 7.987, 6.779], [2.762, 1.06, 2.983], [5.909, 2.853, 4.678], [6.212, 7.27, 1.63], [8.342, 2.379, 3.054], [3.571, 7.334, 8.381], [9.785, 10.334, 6.244], [7.48, 0.297, 4.383], [8.138, 8.952, 9.816], [7.547, 3.475, 9.822], [10.482, 6.024, 6.111], [3.302, 2.578, 5.432], [1.523, 1.635, 10.836], [1.343, 5.568, 8.002], [3.195, 5.883, 5.738], [8.173, 4.019, 5.884], [5.945, 4.46, 1.723], [10.338, 2.995, 10.377], [10.685, 3.226, 7.637], [8.044, 6.491, 10.405], [6.014, 1.184, 1.669], [6.075, 5.179, 6.694], [8.721, 5.286, 8.298], [2.312, 4.376, 10.583], [6.296, 0.435, 9.871], [0.462, 6.807, 2.285], [5.176, 5.713, 10.126], [1.609, 7.492, 10.713]], "Sn": [[7.834, 2.15, 5.079], [0.866, 3.821, 9.24], [10.908, 9.138, 2.335], [4.735, 3.748, 6.202], [8.293, 7.399, 8.488], [8.699, 9.443, 4.872], [5.308, 10.472, 0.47], [2.674, 1.137, 6.647], [7.669, 8.071, 0.57], [10.165, 4.116, 5.902], [4.289, 4.563, 0.464], [9.659, 6.38, 3.042], [9.02, 4.722, 10.419], [7.347, 3.853, 7.815], [10.045, 1.161, 7.213], [3.36, 1.626, 9.718], [1.279, 5.767, 0.758], [1.892, 2.271, 1.687], [7.882, 0.461, 2.298], [10.005, 3.282, 2.401], [10.539, 0.997, 10.937], [2.85, 10.107, 3.396]], "Zn": [[5.943, 0.677, 7.894], [8.133, 10.859, 9.825], [6.564, 2.191, 10.894], [0.125, 8.571, 10.241]]}}, "run_times": ["r²SCAN response to a field in our DFT code, 4 runs (99 to 102 atoms): 27 to 35 s each on one H100."]}